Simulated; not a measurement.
{"step": "CH3CH(CH3)NH2* → CH3CH(CH3)NH* + H*", "face": "η₂-CuAl(001)", "about": "Part of a network of reactions for the thermal atomic layer deposition of CuAl on itself. The slab was cut from the crystal at rev-vdW-DF2's lattice (a = 12.064, b = 4.085, c = 6.914 Å), and is 11.3 Å thick, with its lowest 70% of atoms held and Al and Cu outermost. That cell is monoclinic, with β = 124.9°. In rev-vdW-DF2 it had the lowest surface energy of 43 endings of 6 low-index faces that aren't polar, each in its smallest cell, at chemical potentials midway between those of the film's equilibria with its two neighbouring solids. In rev-vdW-DF2's tests of this slab with Cl, CO and an adatom, a finer k-mesh than the energies' moved an energy of adsorption by up to 0.02 eV (1.6%), a wider cell (where the site was the same) by 0.01 eV (1.1%), and more held layers by 0.05 eV (3.6%), where the percentages are of those energies' mean size. The film is taken to be this form of the crystal, though it may grow in another, or be amorphous.", "method": "Plane-wave PAW DFT in our DFT code. rev-vdW-DF2 made the structures and vibrations, from starts that learned potentials proposed, and r²SCAN+rVV10, optB88-vdW and RPBE are single points on those structures. optB88-vdW is close kin to rev-vdW-DF2, so their agreement shows little, and RPBE has no dispersion, so it binds large fragments too weakly. A star marks what is adsorbed. Each fragment is alone in its cell on a clean face, where a film that grows is crowded and rough. Energies are electronic, with no zero-point energy unless they say so. The slab is Al60Cu55, with its lowest 80 atoms held, in a cell of 1.23 nm² by 30 Å, with a dipole correction. Its k-mesh is 2×2 shifted for structures and 3×3 shifted for energies, which are extrapolated from a Gaussian smearing of 0.2 eV. Each energy had a search for lower electronic states. rev-vdW-DF2's also tested for a magnet, and the other methods have spin only where it found one. Wavenumbers are with the slab held still, so by the reduced mass the stretch of a bond to one of its atoms is too low, by up to about half where that atom is much the lighter. Reactants and products are each at their lowest found, and apart, from runs that aren't among those timed here. Free molecules and solids were relaxed in rev-vdW-DF2 too, in cells and meshes of their own, and each method has one cutoff for them and the slab. Atoms count as bonded within 1.22 times the sum of their covalent radii plus 0.1 Å, and hollows of different stacking aren't told apart.", "search": "The learned potential PET-MAD began 18 scans and 40 guesses with the bonds half made, and refined the lowest, which it also tried at 24 other places. Another learned potential climbed from 32 copies of the lowest tops. DFT tried 4 of the lowest paths, and a lower one may exist. Moves between sites and conformers are taken to be faster than the step. One calculator jumped between all these structures, which is the likely cause of any warning on its trajectory's energy.", "known_errors": ["Against 15 barriers of small molecules on Ru, Rh, Ir and NiAl, derived from measurements (three are those of functionals that match molecular beams, one of them RPBE), the mean absolute error was 0.41 eV (46% of the mean size) in rev-vdW-DF2, 0.50 (55%) in r²SCAN+rVV10, 0.35 (39%) in optB88-vdW and 0.16 (18%) in RPBE. On average rev-vdW-DF2 put the 7 from the gas 0.56 eV (77%) too low, the 5 splittings on the surface 0.29 eV (31%) too low and the 3 recombinations 0.28 eV (22%) too high. In rev-vdW-DF2, 29 differences between them of over 0.2 eV (0.87 on average) were 58% off, and 86% had the right sign. So rev-vdW-DF2 missed our pass mark (0.2 eV and 25%, with differences under 50% off and 85% right in sign). RPBE met it. Trends between faces are barely tested. No measured case had a halogen, a precursor or a large ligand, or was on Mo or a silicide.", "A random 162 steps were searched again on PET-MAD alone, about three times as hard and from another seed. In rev-vdW-DF2 its top was over 0.1 eV lower (about 14% of a typical barrier) in 24, and that much higher in 11. Only 10 of the lower ones were converged saddles that lead to the products, and those were at most 0.5 eV lower.", "As a test of the program alone, VASP made r²SCAN+rVV10 single points on the same structures for 1099 steps of smaller fragments without spin. Its barriers differed from our DFT code's by a mean 0.004 eV (0.6% of their mean size), and by at most 0.03."], "outcome": "The top is a saddle that was converged on DFT's forces, with a negative curvature along its mode. DFT relaxations from its two sides gave the structures before and after it. Those could stop at 0.05 eV/Å, so either may be a shelf and no true minimum.", "top_above_the_reactants_eV": {"rev-vdW-DF2": 1.03, "r²SCAN+rVV10": 1.26, "optB88-vdW": 0.95, "RPBE": 1.08, "range": "0.31 eV, 29% of their mean size (0.31 eV without RPBE)"}, "top_above_the_free_molecule_eV": {"rev-vdW-DF2": -0.4, "r²SCAN+rVV10": -0.28, "optB88-vdW": -0.54, "RPBE": 0.38, "range": "0.92 eV, 230% of their mean size (0.26 eV without RPBE)", "signs": "differ, but only by RPBE's"}, "reaction_energy_eV": {"rev-vdW-DF2": -0.24, "r²SCAN+rVV10": -0.09, "optB88-vdW": -0.38, "RPBE": -0.14, "range": "0.29 eV, 136% of their mean size (0.29 eV without RPBE)", "signs": "agree"}, "rates": {"about": "By transition-state theory, at kT/h over the highest in free energy of the top and the two sides, with no tunnelling, diffusion or count of equivalent paths. Where two fragments meet, a constant is per site, and is to be multiplied by both coverages. The adsorbate's atoms vibrate harmonically on a rigid slab, with imaginary modes and those under 50 cm⁻¹ raised to that, which understates the entropy of what is loosely bound.", "°C": [200, 300, 400], "forward": {"rev-vdW-DF2_zero_point_change_to_the_top_eV": -0.23, "rev-vdW-DF2_prefactor_over_the_top_at_300_°C_per_s": "4.8e+12", "log10_rate_constant_per_s": {"rev-vdW-DF2": [4.2, 5.7, 6.8], "r²SCAN+rVV10": [1.7, 3.6, 5.1], "optB88-vdW": [4.9, 6.4, 7.4], "RPBE": [3.5, 5.2, 6.4], "range": [3.2, 2.8, 2.3], "range_without_RPBE": [3.2, 2.8, 2.3]}}, "backward": {"rev-vdW-DF2_zero_point_change_to_the_top_eV": -0.06, "rev-vdW-DF2_prefactor_over_the_top_at_300_°C_per_s": "1.5e+13", "log10_rate_constant_per_s": {"rev-vdW-DF2": [0.3, 2.6, 4.2], "r²SCAN+rVV10": [-0.6, 1.8, 3.5], "optB88-vdW": [-0.4, 2.0, 3.7], "RPBE": [0.8, 3.0, 4.5], "range": [1.4, 1.2, 1.0], "range_without_RPBE": [0.9, 0.8, 0.7]}}, "from_the_gas": {"about": "Of an ideal gas that is trapped at every collision, and then either leaves or takes this step, on 15 sites a nm².", "collisions_per_site_and_s_at_10_Pa": [11000.0, 9500.0, 8800.0], "log10_chance_per_collision": {"rev-vdW-DF2": [0.0, -0.1, -0.3], "r²SCAN+rVV10": [-0.2, -0.6, -0.9], "optB88-vdW": [0.0, 0.0, 0.0], "RPBE": [-6.8, -6.3, -5.8], "range": [6.8, 6.3, 5.8], "range_without_RPBE": [0.2, 0.6, 0.9]}}}, "in_rev-vdW-DF2": {"apart": {"CH3CH(CH3)NH2*": "N to 1 Al", "CH3CH(CH3)NH*": "N to 2 Al", "H*": "H to 1 Al"}, "along_the_path": {"before": {"eV_against_the_top_on_the_structures_mesh": -1.02, "parting_N11–H12_Å": 1.03, "bonded": "N to 1 Al"}, "top": {"eV_against_the_top_on_the_structures_mesh": 0.0, "parting_N11–H12_Å": 1.6, "bonded": "N to 1 Al; H to 1 Al"}, "after": {"eV_against_the_top_on_the_structures_mesh": -0.8, "parting_N11–H12_Å": 4.11, "bonded": "N to 1 Al and 1 Cu; H to 1 Al"}}, "at_the_top": {"bonds_to_the_slab_Å": {"N11–Al(s)": [1.9], "H12–Al(s)": [1.79]}, "own_bonds_Å": {"C1–C5": 1.53, "C5–C7": 1.53, "C5–N11": 1.47}, "bader_charge_e": -0.93, "bader_charges_e": {"C1": 0.02, "C5": 0.35, "C7": 0.02, "N11": -1.25}, "work_function_eV": {"clean": 4.09, "with_it": 3.86}, "largest_move_of_a_slab_atom_Å": 0.44, "wavenumbers_cm-1": "1072i 41 48 71 166 185 226 242 305 396 425 553 593 816 859 902 920 945 1027 1068 1110 1139 1245 1295 1344 1349 1364 1427 1429 1443 1450 2861 2924 2933 2990 2999 3003 3019 3348", "structure_Å": "C1 0.00 0.00 4.02; H2 -0.08 0.75 4.83; H3 0.23 -0.97 4.49; H4 -0.97 -0.09 3.52; C5 1.09 0.39 3.03; H6 0.80 1.35 2.55; C7 2.44 0.60 3.73; H8 3.21 0.92 3.02; H9 2.77 -0.34 4.20; H10 2.35 1.36 4.52; N11 1.21 -0.59 1.94; H12 -0.26 -1.06 1.53; H13 1.52 -1.50 2.31; Al(s) 1.81 -0.13 0.20; Al(s) -1.43 -1.63 0.30"}}, "notes": ["No barrier was sought between the gas and its adsorbed state."], "run_times": ["a search for a fragment's poses with the learned potential PET-MAD (128 atoms): 1,232 s on 16 vCPUs (Intel Xeon).", "a search for a step's saddles with the learned potential PET-MAD (128 atoms): 1,434 s on 16 vCPUs (AMD EPYC).", "rev-vdW-DF2 search for a saddle and its ends in our DFT code, with the learned potential PET-MAD choosing the steps, 2 runs (128 atoms): 894 to 2,091 s each on 16 vCPUs (Intel Xeon).", "rev-vdW-DF2 relaxation of a slab in our DFT code (115 atoms): 109 s on 16 vCPUs (Intel Xeon).", "rev-vdW-DF2 single point on a slab in our DFT code, with a search for lower electronic states, 3 runs (115 to 128 atoms): 36 to 910 s each on 16 vCPUs (AMD EPYC, Intel Xeon).", "r²SCAN+rVV10 single point on a slab in our DFT code, with a search for lower electronic states, 2 runs (115 to 128 atoms): 228 to 367 s each on 16 vCPUs (AMD EPYC).", "optB88-vdW single point on a slab in our DFT code, with a search for lower electronic states, 2 runs (115 to 128 atoms): 85 to 135 s each on 16 vCPUs (Intel Xeon).", "RPBE single point on a slab in our DFT code, with a search for lower electronic states, 2 runs (115 to 128 atoms): 78 to 85 s each on 16 vCPUs (AMD EPYC, Intel Xeon).", "searches for saddles and their ends with a learned potential, and not DFT (128 atoms): 9 s on one shared H100.", "rev-vdW-DF2 force constants of an adsorbate by finite differences in our DFT code, 3 runs (128 atoms): 569 to 1,930 s each on 16 vCPUs (AMD EPYC, Intel Xeon)."]}